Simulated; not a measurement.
{"formula": "PtBi", "space_group": "P6_3/mmc", "property": "plasma frequency and Fermi velocity", "method": {"name": "r²SCAN", "program": "The DFT code and BoltzTraP2 26.3.1", "known_error": "In our tests on 28 metals, its plasma frequencies missed the measured ones by 13% in the median and were mostly too high, most of all in the magnets Fe and FeSn, at 1.7 and 2.6 times the measured."}, "notes": ["BoltzTraP2 interpolated the bands from 1183 irreducible k-points. The sums over the Fermi surface are at 300 K, without spin–orbit coupling. The plasma frequency is Drude's, unscreened. All electrons are taken to have one mean free path λ, which isn't calculated. Correlations that make electrons heavier are left out."], "caution": "The crystal's structure or ground state is in some doubt; see the notes after the results.", "values": {"plasma_frequency_eV": 7.21, "rms_fermi_velocity_1e5_m_per_s": 10.2, "resistivity_times_mean_free_path_1e-16_ohm_m2": 9.92, "lowest_plasma_frequency_eV": 6.56, "highest_plasma_frequency_eV": 7.52, "resistivity_times_mean_free_path_along_best_axis_1e-16_ohm_m2": 9.01, "resistivity_times_mean_free_path_along_worst_axis_1e-16_ohm_m2": 12.4}, "structure": {"cell": {"a": 4.38, "c": 5.539}, "sites": [["Pt", "2a", 0, 0, 0], ["Bi", "2c", "1/3", "2/3", 0.25]], "relaxed_in": "r²SCAN", "starting_structure": "a measured one from the Crystallography Open Database"}, "ground_state": {"method": "r²SCAN", "program": "dft", "energy_above_hull_meV_per_atom": 0, "magnetic_order": "none"}, "notes_on_the_results": {"notes": ["The plasma frequency is 7.52 eV in the ab plane and 6.56 along c, with a root mean square of 7.21.", "The resistivity times λ is 9.01 × 10⁻¹⁶ Ω m² in the ab plane and 12.4 along c, with a harmonic mean of 9.92.", "The remaining notes are on the crystal's structure and ground state.", "Learned potentials relaxed some other structures of this formula and put them higher, and DFT didn't calculate them, so one may still be lower."]}, "run_times": {"this_property": ["r²SCAN single point with band energies, 6 runs (4 atoms, 567 k-points): from 6 s (bands at 189 k-points) to 11 s (bands at 432 k-points) on 4 vCPUs, summing to 51 s.", "r²SCAN single point with band energies (4 atoms, 567 k-points, bands at 1,183 k-points): 13 s on 16 vCPUs (AMD EPYC).", "BoltzTraP2, band interpolation and Boltzmann transport, 4 runs (4 atoms): from 10 s (6 bands, 432 irreducible k-points) to 18 s (6 bands, 1,183 irreducible k-points) on 4 vCPUs (Intel Xeon), summing to 55 s.", "Together these used 11 vCPU-minutes."]}}